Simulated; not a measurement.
{"formula": "Ta2Cu", "space_group": "I4/mcm", "property": "relaxed structure and formation energy", "method": {"name": "r²SCAN", "program": "dft", "known_error": "On alloys and other crystals with few anions or none in our tests, it missed measured formation enthalpies by 0.05 eV per atom and volumes by 1.5% on average. Its competing phases and elements may have used any of our builds. Put on one zero, their energies agreed within 0.13 meV per atom in nine of ten, but about one magnetic run in fifty ended in another state."}, "notes": ["A learned potential took the relaxation's first steps, and DFT finished it. No distortion of lower symmetry was looked for, except any that an order of spins or orbitals brings, so the crystal may be unstable against one.", "The values with spin–orbit coupling rest on a further run, with no atom moved. All the others leave it out.", "The hull is built from a list of measured and predicted phases of these elements, in the same method. Most of those were relaxed by a learned potential and then loosely by DFT, which in a few left the potential's cell as it was.", "In our tests the cohesive energies of 22 transition metals missed by 0.4 eV per atom on average, and a compound carries its elements' errors in proportion.", "The states at the Fermi level are averaged over about 0.1 eV.", "The formation energy is relative to bcc Ta and fcc Cu."], "values": {"formation_energy_eV_per_atom": 0.028, "energy_above_hull_meV_per_atom": 35, "cohesive_energy_eV_per_atom": 6.57, "band_gap_eV": 0.0, "states_at_fermi_level_per_eV_per_atom": 0.62, "unenhanced_sommerfeld_coefficient_mJ_per_K2_per_mol_of_atoms": 1.46, "density_g_per_cm3": 14.86, "volume_Å3_per_atom": 15.85, "magnetic_order": "none", "formation_energy_with_spin_orbit_eV_per_atom": 0.022, "band_gap_with_spin_orbit_eV": 0.0, "states_at_fermi_level_with_spin_orbit_per_eV_per_atom": 0.62, "dimensions_of_bonding": 3, "is_polar": false, "nearest_neighbours_Å": {"Cu–Cu": 2.4, "Ta–Cu": 2.66}, "neighbours": {"Ta": "4 Cu at 2.66 Å and 11 Ta at 2.77 to 3.36 Å", "Cu": "2 Cu at 2.40 Å (180° apart) and 8 Ta at 2.66 Å"}, "lowest_mixture_of_other_formulas": [{"formula": "Ta", "space_group": "P-42_1m", "share_of_atoms": 0.667, "formation_energy_eV_per_atom": -0.01, "lies_below_the_elements_reference": true, "structure_is_from": "the Materials Project"}, {"formula": "Cu", "share_of_atoms": 0.333}], "energy_above_that_mixture_meV_per_atom": 35}, "structure": {"cell": {"a": 6.295, "c": 4.8}, "sites": [["Ta", "8h", 0.1557, 0.6557, 0], ["Cu", "4a", 0, 0, 0.25]], "relaxed_in": "r²SCAN", "before_relaxation": {"source": "a calculated one from the Alexandria database", "space_group": "I4/mcm", "cell": {"a": 6.345, "c": 4.821}, "sites": [["Ta", "8h", 0.1555, 0.6555, 0], ["Cu", "4a", 0, 0, 0.25]]}}, "notes_on_the_results": {"notes": ["Another structure of this formula, one built by analogy with a form of Ta₂Au, in space group P4_2/mnm, lies 19 meV per atom above the crystal.", "No lower state came from starting with parallel spins."]}, "run_times": {"relaxation_and_ground_state": ["The learned potential PET-MAD, first guess at the structure, which DFT may not use (6 atoms): 19 s on 4 vCPUs (Intel Xeon).", "r²SCAN single point, 5 runs (6 atoms): from 3 s (320 k-points, light settings) to 10 s (320 k-points, spin-polarised, light settings) on 4 vCPUs, summing to 31 s.", "r²SCAN relaxation (6 atoms, 8×8×8 k-mesh, 6 steps): 10 s on 4 vCPUs (Intel Xeon Platinum 8488C).", "r²SCAN single point with band energies (6 atoms, 8×8×8 k-mesh, bands at 248 k-points): 14 s on 4 vCPUs (Intel Xeon 6975P-C).", "r²SCAN single point with density of states (6 atoms, 6×6×6 k-mesh, 12×12×12 k-mesh for the density of states): 6 s on 4 vCPUs (AMD EPYC 9R05).", "r²SCAN+SOC single point with density of states (6 atoms, 6×6×6 k-mesh, 12×12×12 k-mesh for the density of states): 20 s on 4 vCPUs (AMD EPYC 9R45).", "Together these used 6.7 vCPU-minutes."]}}